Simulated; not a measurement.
{"material": "amorphous SiO₂/largely crystalline HfO₂ with an oxide layer of P, at 3.6×10¹⁴ cations/cm²", "family": "thinner and thicker dipole layers between amorphous silica and largely crystalline hafnia", "design": {"dopant": "P", "codopant": null, "share": 50, "cations": 4}, "added_cations_1e14_per_cm2": {"P": 3.63}, "method": "Learned potentials made this structure. NEP89 quenched the two films, and PET-MAD relaxed them, and then, with every mass set to 25 u, melted the middle of the stack at 5000 K, held it at 3200 K for 4.5 ps, cooled it to 1400 K in 9 ps and then to 100 K, and relaxed it. r²SCAN at 500 eV (PAW, Γ point, dipole correction) then relaxed it for up to 12 steps, towards 0.12 eV/Å. Atoms tagged 0 stayed where the potentials put them, and those tagged 2 moved as one body. The undoped stacks' and crystalline oxides' values were calculated beforehand in the DFT code, with the same PAW files. A threshold shift is the vacuum step of a blank, which is the same stack with a layer of HfO₂, less this stack's. In trials with P alone, at eight cations a cell, no chain of bonds joined the silica to the hafnia in 3 of 16 cells. The shift of such a cell is that of two separate faces with the oxide between them, and not of a bonded gate stack. The blank's layer has as many cations as this one. What HSE06 adds to the blank is taken from a blank with eight. No cell was tested for whether bonds still join the silica to the hafnia.", "check_against_measurements": "At this dose the method failed its check. With La, Al and Y, mean shifts from the blank were 0.165 V off, where predicting no shift gives 0.166, though the three came out in the measured order. From the stack with no layer, which wasn't the check's zero, they were 0.05 V off. The measured values were interpolated or scaled from other doses, and the other elements and quantities are unchecked at this one. No measured shift was compared for P.", "limits": "There is no silicon channel, gate metal or fixed charge, and the layer was put at the interface by hand. The potentials have no explicit long-range electrostatics. PET-MAD's energies favour large dipoles more than r²SCAN's do, so it probably exaggerates differences between layers. The slab's free faces can set its gap. The melt's height is fixed by an assumed volume for each oxide, which the added thickness mostly repeats.", "note": "This is one small glass. Its step scatters from glass to glass by 0.6 to 1.2 V, depending on the layer, so only the mean of many is a prediction. A state's shares are as the DFT code divides it among the atoms, and another division would give other shares.", "zero_of_the_shifts": "The blank only adds HfO₂ to HfO₂, which should shift nothing, yet its vacuum step lies 0.21 ± 0.05 V from that of the stack with no layer, for an unknown cause. So the zero of these shifts is unsure by about that much, and those from the blank were mostly more negative than the measured ones.", "threshold_shift_of_all_cells_V": {"mean": -0.43, "standard_error": 0.091, "cells": 123, "mean_from_the_stack_with_no_layer": -0.207}, "r2SCAN": {"vacuum_step_hafnia_less_silica_eV": -2.495, "slab_gap_eV": 3.226, "highest_filled_state_shares": {"O": 0.95, "Si": 0.04, "Hf": 0.0, "P": 0.01}, "lowest_empty_state_shares": {"O": 0.4, "Si": 0.0, "Hf": 0.6, "P": 0.0}, "threshold_shift_V": 1.322, "largest_force_left_eV_per_angstrom": 1.304, "dopants": {"P": {"effective_coordination_number": 3.89, "oxygen_bond_angstrom": 1.527, "share_of_its_oxygens_on_Si": 0.44, "share_of_its_oxygens_on_Hf": 0.56}}, "Si_O_Si_bridges": 44, "oxygens_on_one_Si": 9, "O_O_bonds": 0}, "structure_from_the_learned_potentials": {"cell_angstrom": [10.5, 10.5, 29.0], "elements": "O Si O Si O O O Si O O Si Si O O Si Si O Si O Si O O O O O O Si O O Si Si O Si O O O O O O O O O Si O Si Si Si Si O O O O O O O O Si Si O O O O Si Si O O Si O O O O Si O O Hf O Hf O O O O O O O Hf Hf O Hf O O O O O O O O O O O Hf O Hf O O O Hf Hf O Hf O Hf O O O O Hf O O O O O Hf Hf Hf O Hf O Hf O O O O O Hf Hf O Hf Hf Hf O Hf O Hf O P O O O O P O O O P P O O O", "tags": "10011010111001110001011000111001110010000001100101111000100010110011111012112111111111122212211122222221211122212221212122211111222121122221112211111111111111", "positions_angstrom": [[6.522, 2.544, 12.517], [8.084, 5.656, 6.905], [2.458, 1.23, 8.101], [10.463, 1.128, 12.471], [4.067, 6.202, 10.2], [4.621, 7.228, 5.81], [2.274, 2.919, 10.2], [8.967, 0.831, 7.489], [3.965, 8.496, 12.348], [6.492, 6.185, 12.518], [5.319, 6.047, 11.326], [7.81, 8.662, 7.106], [7.625, 8.585, 8.739], [8.746, 7.044, 13.374], [3.013, 7.141, 12.318], [6.273, 8.92, 9.899], [8.011, 5.58, 8.533], [2.859, 3.557, 6.072], [8.404, 7.239, 6.578], [7.884, 8.013, 14.322], [5.014, 1.647, 7.548], [3.654, 8.351, 15.207], [1.488, 1.755, 12.246], [6.356, 9.006, 6.474], [0.539, 3.223, 8.269], [4.599, 8.04, 8.273], [5.461, 2.955, 11.344], [8.63, 5.866, 11.008], [6.106, 9.684, 11.401], [5.016, 5.669, 6.224], [3.93, 6.607, 8.699], [9.182, 2.135, 12.487], [1.279, 7.37, 9.601], [4.116, 6.005, 12.498], [9.648, 1.973, 6.54], [4.716, 5.544, 7.802], [10.289, 0.021, 11.314], [10.43, 6.488, 9.257], [6.643, 5.344, 6.14], [5.637, 10.237, 9.063], [2.336, 6.854, 8.457], [2.965, 3.714, 7.683], [6.07, 1.26, 8.694], [8.327, 4.442, 13.208], [5.319, 9.339, 12.814], [10.417, 3.417, 6.751], [4.815, 8.59, 6.744], [10.398, 9.844, 15.034], [9.85, 0.458, 8.784], [9.226, 8.358, 10.326], [8.994, 9.02, 14.958], [1.995, 4.216, 12.377], [1.857, 7.245, 11.152], [3.967, 4.629, 5.477], [7.546, 1.38, 8.047], [0.984, 8.976, 9.349], [7.938, 2.893, 13.2], [3.644, 0.997, 6.959], [3.87, 9.921, 6.529], [9.304, 4.615, 6.52], [5.654, 4.472, 10.928], [1.226, 3.705, 5.768], [8.879, 6.708, 9.666], [8.044, 5.869, 12.493], [8.76, 9.914, 6.701], [3.258, 1.998, 5.712], [10.13, 9.701, 9.902], [6.132, 7.374, 10.395], [5.841, 2.121, 10.023], [6.568, 8.708, 13.734], [10.374, 0.556, 13.987], [2.073, 2.758, 8.636], [8.695, 5.156, 19.628], [3.256, 9.122, 21.701], [8.786, 3.828, 18.049], [8.208, 7.725, 19.933], [1.503, 8.008, 21.987], [1.516, 5.265, 19.83], [1.796, 7.829, 19.594], [1.692, 7.494, 16.345], [7.737, 2.049, 17.291], [8.614, 2.519, 19.876], [4.869, 2.461, 19.704], [3.317, 10.215, 17.444], [3.332, 0.995, 19.128], [3.209, 6.343, 19.45], [8.203, 0.052, 19.185], [10.254, 0.094, 23.09], [8.503, 4.192, 23.516], [5.002, 4.192, 23.523], [10.456, 5.039, 17.843], [8.505, 1.386, 23.465], [1.506, 9.446, 23.513], [7.15, 6.797, 17.908], [6.744, 3.867, 18.693], [3.06, 5.089, 17.819], [10.253, 9.122, 21.7], [8.502, 9.444, 23.516], [5.003, 6.635, 23.466], [3.255, 5.342, 23.092], [10.251, 1.345, 21.505], [3.256, 0.091, 23.092], [1.5, 6.636, 23.458], [1.346, 0.034, 19.205], [1.5, 1.388, 23.462], [10.092, 1.056, 19.387], [10.238, 6.497, 19.348], [10.364, 2.461, 17.957], [6.754, 0.092, 23.092], [3.256, 3.872, 21.701], [8.502, 2.756, 21.99], [5.976, 8.919, 17.095], [6.75, 3.873, 21.702], [3.255, 1.345, 21.51], [5.004, 9.443, 23.519], [1.504, 3.791, 18.404], [6.748, 6.596, 21.51], [5.45, 0.091, 19.21], [6.751, 9.124, 21.7], [1.539, 2.459, 19.909], [10.253, 6.594, 21.505], [8.502, 8.007, 21.989], [6.752, 5.341, 23.094], [1.291, 9.007, 17.804], [5.206, 7.738, 19.793], [6.686, 8.93, 18.897], [7.195, 7.02, 15.46], [4.749, 9.889, 15.921], [1.506, 4.194, 23.515], [3.255, 6.595, 21.508], [5.007, 1.386, 23.468], [6.451, 0.571, 15.802], [8.505, 6.633, 23.46], [4.76, 3.907, 17.909], [6.785, 5.841, 19.665], [10.255, 3.87, 21.7], [5.004, 8.005, 21.991], [1.505, 2.756, 21.988], [10.254, 5.342, 23.089], [10.154, 8.023, 18.155], [6.782, 1.647, 19.348], [7.985, 4.913, 16.5], [5.003, 2.755, 21.992], [6.752, 1.347, 21.508], [6.848, 1.996, 16.002], [3.933, 2.552, 11.924], [0.24, 10.21, 16.566], [7.726, 2.492, 14.824], [3.136, 2.525, 17.831], [6.929, 6.022, 16.564], [5.515, 5.473, 16.633], [2.162, 6.954, 13.788], [4.755, 10.39, 13.909], [2.214, 7.924, 14.971], [2.407, 2.963, 11.768], [1.276, 9.079, 14.494], [4.863, 5.165, 19.613], [5.592, 2.816, 16.319]]}, "structure_after_r2SCAN": {"cell_angstrom": [10.5, 10.5, 29.0], "elements": "O Si O Si O O O Si O O Si Si O O Si Si O Si O Si O O O O O O Si O O Si Si O Si O O O O O O O O O Si O Si Si Si Si O O O O O O O O Si Si O O O O Si Si O O Si O O O O Si O O Hf O Hf O O O O O O O Hf Hf O Hf O O O O O O O O O O O Hf O Hf O O O Hf Hf O Hf O Hf O O O O Hf O O O O O Hf Hf Hf O Hf O Hf O O O O O Hf Hf O Hf Hf Hf O Hf O Hf O P O O O O P O O O P P O O O", "tags": "10011010111001110001011000111001110010000001100101111000100010110011111012112111111111122212211122222221211122212221212122211111222121122221112211111111111111", "positions_angstrom": [[6.803, 2.678, 12.335], [8.084, 5.656, 6.905], [2.458, 1.23, 8.101], [10.675, 1.119, 12.4], [4.079, 6.309, 10.23], [4.621, 7.228, 5.81], [2.37, 2.959, 10.193], [8.967, 0.831, 7.489], [4.019, 8.672, 12.163], [6.566, 6.135, 12.519], [5.368, 6.114, 11.332], [7.81, 8.662, 7.106], [7.625, 8.585, 8.739], [8.821, 7.259, 13.1], [3.082, 7.304, 12.202], [6.324, 8.935, 9.856], [8.011, 5.58, 8.533], [2.859, 3.557, 6.072], [8.404, 7.239, 6.578], [7.967, 8.165, 14.105], [5.014, 1.647, 7.548], [3.905, 8.473, 14.946], [1.718, 1.664, 12.193], [6.356, 9.006, 6.474], [0.539, 3.223, 8.269], [4.599, 8.04, 8.273], [5.587, 3.029, 11.289], [8.627, 5.837, 10.918], [6.277, 9.763, 11.311], [5.016, 5.669, 6.224], [3.93, 6.607, 8.699], [9.516, 2.262, 12.385], [1.274, 7.378, 9.579], [4.181, 6.194, 12.533], [9.648, 1.973, 6.54], [4.716, 5.544, 7.802], [10.369, -0.002, 11.297], [10.43, 6.488, 9.257], [6.643, 5.344, 6.14], [5.637, 10.237, 9.063], [2.336, 6.854, 8.457], [2.965, 3.714, 7.683], [6.07, 1.26, 8.694], [8.561, 4.574, 13.141], [5.398, 9.476, 12.642], [10.417, 3.417, 6.751], [4.815, 8.59, 6.744], [10.412, 9.962, 15.129], [9.85, 0.458, 8.784], [9.226, 8.37, 10.293], [9.095, 9.071, 14.883], [2.133, 4.148, 12.443], [1.852, 7.298, 11.135], [3.967, 4.629, 5.477], [7.546, 1.38, 8.047], [0.984, 8.976, 9.349], [8.223, 3.018, 12.997], [3.644, 0.997, 6.959], [3.87, 9.921, 6.529], [9.304, 4.615, 6.52], [5.629, 4.55, 10.868], [1.226, 3.705, 5.768], [8.877, 6.719, 9.615], [8.134, 5.956, 12.411], [8.76, 9.914, 6.701], [3.258, 1.998, 5.712], [10.139, 9.701, 9.882], [6.175, 7.417, 10.439], [5.896, 2.164, 9.987], [6.606, 8.847, 13.616], [10.623, 0.497, 13.919], [2.073, 2.758, 8.636], [8.979, 5.162, 19.15], [3.522, 9.174, 21.166], [9.072, 3.874, 17.573], [8.495, 7.731, 19.391], [1.77, 8.06, 21.451], [1.795, 5.391, 19.266], [2.01, 7.939, 19.133], [2.335, 7.324, 16.382], [8.086, 1.993, 16.92], [8.888, 2.498, 19.331], [5.111, 2.526, 19.224], [3.468, 10.281, 17.068], [3.489, 1.136, 18.713], [3.495, 6.466, 18.851], [8.347, 0.021, 18.698], [10.521, 0.147, 22.554], [8.769, 4.244, 22.98], [5.268, 4.244, 22.988], [10.696, 5.127, 17.327], [8.772, 1.438, 22.929], [1.772, 9.498, 22.978], [7.251, 6.735, 17.46], [7.002, 3.87, 18.214], [3.362, 5.101, 17.316], [10.52, 9.174, 21.165], [8.769, 9.496, 22.98], [5.27, 6.687, 22.93], [3.522, 5.394, 22.556], [10.517, 1.397, 20.969], [3.522, 0.143, 22.557], [1.767, 6.688, 22.923], [1.542, 0.121, 18.835], [1.766, 1.44, 22.926], [10.212, 0.989, 18.627], [10.495, 6.572, 18.804], [10.669, 2.577, 17.451], [7.02, 0.145, 22.556], [3.523, 3.924, 21.165], [8.769, 2.809, 21.454], [6.156, 8.919, 16.67], [7.016, 3.925, 21.167], [3.522, 1.397, 20.974], [5.271, 9.495, 22.983], [1.786, 3.891, 17.87], [7.015, 6.648, 20.974], [5.673, 0.144, 18.687], [7.018, 9.176, 21.164], [1.963, 2.599, 19.381], [10.52, 6.646, 20.97], [8.769, 8.06, 21.454], [7.019, 5.393, 22.558], [1.556, 9.135, 17.417], [5.382, 7.808, 19.309], [6.902, 8.94, 18.434], [7.335, 7.02, 15.074], [4.982, 10.067, 15.617], [1.773, 4.246, 22.98], [3.522, 6.648, 20.972], [5.274, 1.438, 22.932], [6.895, 0.459, 15.377], [8.772, 6.685, 22.924], [5.0, 3.894, 17.431], [7.052, 5.782, 19.2], [10.521, 3.922, 21.165], [5.27, 8.057, 21.455], [1.772, 2.808, 21.453], [10.521, 5.394, 22.553], [10.43, 8.078, 17.579], [7.005, 1.661, 18.857], [8.235, 4.925, 16.037], [5.269, 2.807, 21.457], [7.019, 1.399, 20.972], [7.186, 1.889, 15.653], [4.097, 2.563, 11.905], [0.046, 10.552, 16.662], [8.054, 2.52, 14.567], [3.386, 2.555, 17.289], [7.117, 5.96, 16.112], [5.746, 5.324, 16.064], [2.167, 7.256, 13.702], [4.86, 10.589, 13.68], [2.523, 7.925, 15.019], [2.57, 2.945, 11.751], [1.421, 9.107, 15.234], [5.101, 5.221, 19.094], [5.854, 2.565, 16.017]]}, "run_times": ["melt and quench of 2 cells with the learned potential PET-MAD, 64 runs (158 atoms): 2,179 to 6,415 s each on 4 vCPUs (AMD EPYC, Intel Xeon).", "r²SCAN relaxation, 128 runs (158 atoms): 103 to 735 s each on 16 vCPUs (AMD EPYC, Intel Xeon).", "HSE06 single point, 4 runs (158 atoms): 361 to 470 s each on 16 vCPUs (AMD EPYC)."]}